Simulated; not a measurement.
{"title": "On β-Si₃N₄(0001) with 6.0 F and 6.0 NH per nm², one Si atom takes 1 CF₃COO in exchange for the surface's halide", "sort": "ligand exchange", "process": "A model of a step in thermal atomic layer etching. Materials and reagents are varied systematically, so this pair needn't be a known or workable etch.", "surface": "β-Si₃N₄(0001) with 6.0 F and 6.0 NH per nm². The reacting atom is one of the top Si atoms, chosen for its bonds to F. It starts with 3 N and 1 F as neighbours, of which 1 F is terminal.", "notation": "Each energy is that of its equation's right side less the left, so it's negative where energy is released. What isn't in square brackets is a gas.", "series": [{"series": "On fluorides and fluorinated surfaces, a metal atom takes 1 CF₃COO in exchange for the surface's halide", "what_changes": "the surface", "here": "β-Si₃N₄(0001) with 6.0 F and 6.0 NH per nm²"}, {"series": "On β-Si₃N₄(0001) with 6.0 F and 6.0 NH per nm², one Si atom takes 1 of an anionic ligand in exchange for the surface's halide", "what_changes": "the ligand", "here": "CF₃COO"}], "method": {"slab": "The slab was cut from the bulk crystal, with five atomic planes. Its lowest layers are held at the bulk's places, and their cut bonds are capped with H. Its top was annealed with the learned potential PET-MAD-S 1.6, and r²SCAN+rVV10 then chose among several forms. For this record DFT relaxed all but the 60 held atoms of the slab's 141 (Si₄₅N₆₀H₂₇F₉), in a periodic cell of 13.16 by 13.16 Å at 120° (1.50 nm²) that is 27.5 Å high.", "dft": "Plane-wave PAW DFT in our DFT code, with a cutoff of 570 eV (around which the plane waves fade out), the Γ point alone, Gaussian smearing of 0.02 eV and a dipole correction. Each gas is one molecule in a box, at the same cutoff. Structures were converged on r²SCAN+rVV10's own forces, to 0.03 eV/Å unless a doubt says otherwise, by our optimiser, in which a learned potential only chooses the next point. Each energy is then a single point with a search for lower electronic states, magnetic ones included. The values in HSE06-D3(BJ), rev-vdW-DF2, RPBE and ωB97M-V are such single points on r²SCAN+rVV10's structures, and not those methods' own minima or saddles. RPBE has no dispersion term, so can put a state that dispersion binds, as it does a large adsorbed molecule, far too high.", "search": "Each changed surface was searched with the potential PET-MAD-S 1.6, learned from r²SCAN without spin, with D3(BJ) added, in 144 relaxations from random starts, short hot dynamics, ligands placed anew and hops of anions. Only forms in which every ligand is whole and bonded to the reacting atom, and no other metal atom has moved by over 1.6 Å, were counted. None was counted in which a bridge between two other Si has opened. Molecules' shapes and spins were searched with the learned potential OrbMol-v2. DFT relaxed the lowest one or few of each, and its own lowest is given. A lower form may exist."}, "known_errors": ["This sort missed our check against the temperatures at which chlorosilanes and TiCl₄ begin to etch fluoride powders, which tests only an order. Over 17 cases, the energy of an atom's whole removal from one flat face in r²SCAN+rVV10 put 28 of 38 like pairs (74%) in the measured order, where the mark was 75% and chance gives 50%. Those cases rest on seven slabs, and no other ligand or sort of surface was tested.", "A search with twice the effort and another seed led DFT to a form of one of the changed surfaces over 0.1 eV lower in 11 of 46 repeated cases (by up to 1.33 eV). Those repeats were made without any deeper search. On halides, slabs with 1.5 to 2.1 times the atoms changed 12 cases' energies by 0.076 eV on average (2.1% of their mean size), and by at most 0.22. VASP, on the same structures and where it found the same total moments, changed 26 cases' energies by 0.035 eV on average (1.3% of their mean size), and by at most 0.18. A finer k-mesh changed 24 cases' energies by 0.007 eV on average (0.2% of their mean size), and by at most 0.08.", "With two or more ligands on the atom, one search alone can miss a far lower form. ", "Molecules and crystals passed our check of the changes between like cases, against measured or tabulated enthalpies, which include the vibrations that these energies lack. r²SCAN+rVV10's mean errors, with their shares of the enthalpies' mean size, were 0.17 eV (5%) for 19 sublimations of halides, 0.10 eV (9%) for 13 gaseous dimers and adducts, 0.31 eV (33%) for 9 gas reactions that each exchange two to four F for Cl (half of it from InF₃ alone) and 0.33 eV (35%) for 4 reactions that form gaseous acetylacetonates. In the first two groups its values mostly lie above the enthalpies. On r²SCAN+rVV10's structures the four shares were 4, 8, 50 and 52% in HSE06-D3(BJ); 11, 10, 39 and 46% in rev-vdW-DF2; 43, 42, 41 and 53% in RPBE; 4, 5, 35 and 24% in ωB97M-V.", "Energies are electronic ones, extrapolated to no smearing, with no zero-point, thermal or entropy terms and no spin–orbit coupling. They hold for this slab and coverage, and the slab's size wasn't varied for this case.", "These are differences between minima. No barrier was calculated, nor any decomposition of the ligands, and each gas is the one written molecule, though some would condense or form larger ones."], "values": [{"quantity": "energy to take up the last ligand from its acid", "definition": "[the starting surface] + CF₃COOH → [the surface with 1 CF₃COO on its Si atom and 1 F fewer] + HF", "eV": {"r²SCAN+rVV10": 0.45, "HSE06-D3(BJ)": 0.38, "rev-vdW-DF2": 0.43, "RPBE": 0.81, "ωB97M-V": 0.37}, "agreement": "The 4 methods with dispersion agree on the sign, and span 0.08 eV, or 18% of r²SCAN+rVV10's value. RPBE, without dispersion, has the same sign as r²SCAN+rVV10."}], "states": {"about": "All of these are r²SCAN+rVV10's, unless a key names another method. An atom's number is its place in the cell, and a bonded neighbour is any atom within about 1.3 times the sum of the covalent radii. A slab's gap and edges are those of the whole thin slab at its k-points, surface states and underside included, so they aren't the material's own. The dipole is the whole cell's, and is positive where its positive end is on top. Numbers differ from state to state. Positions are those of the reacting atom, its ligands and their bonded neighbours, or of the atoms around a vacancy, with the vacuum along +z.", "each": [{"state": "the starting surface", "formula": "Si₄₅N₆₀H₂₇F₉", "bonded_neighbours_Å": {"Si85": "F133 1.59, N99 1.69, N94 1.71, N79 1.72"}, "bonds_that_tie_it_to_the_surface_Å": {"Si85": [1.69, 1.71, 1.72]}, "bader_charges_e": {"Si85": 3.27}, "gap_eV": {"r²SCAN+rVV10": 4.66, "HSE06-D3(BJ)": 5.05}, "band_edges_from_the_vacuum_eV": {"r²SCAN+rVV10": {"highest_filled": -6.26, "lowest_empty": -1.6}, "HSE06-D3(BJ)": {"highest_filled": -6.92, "lowest_empty": -1.87}}, "dipole_e_Å": -0.94, "positions_Å": "N79 2.00 1.40 11.54; Si85 1.55 2.22 12.98; N94 2.19 3.80 13.13; N99 -0.14 2.35 12.94; F133 2.05 1.40 14.25"}, {"state": "the surface with 1 CF₃COO on its Si atom and 1 F fewer", "formula": "Si₄₅C₂H₂₇N₆₀O₂F₁₁", "other_starts_relaxed_by_dft_lie_higher_by_eV": [0.12, 0.15], "bonded_neighbours_Å": {"Si85": "N99 1.69, N94 1.71, N79 1.72, O141 1.69"}, "bonds_that_tie_it_to_the_surface_Å": {"Si85": [1.69, 1.71, 1.72]}, "ligands'_bonds_to_metal_atoms_Å": ["CF₃COO: O141–Si85 1.69"], "rise_from_its_starting_place_Å": -0.02, "bader_charges_e": {"Si85": 3.25, "O141": -1.41, "O147": -1.17, "sum over the ligands": -0.88}, "gap_eV": {"r²SCAN+rVV10": 3.93, "HSE06-D3(BJ)": 5.05}, "band_edges_from_the_vacuum_eV": {"r²SCAN+rVV10": {"highest_filled": -6.5, "lowest_empty": -2.57}, "HSE06-D3(BJ)": {"highest_filled": -7.16, "lowest_empty": -2.11}}, "dipole_e_Å": -1.13, "positions_Å": "N79 2.00 1.40 11.54; Si85 1.54 2.24 12.96; N94 2.19 3.81 13.13; N99 -0.15 2.36 12.94; O141 2.11 1.36 14.29; C142 1.65 1.52 15.52; C143 2.51 0.69 16.50; F144 2.04 0.74 17.73; F145 2.55 -0.60 16.11; F146 3.77 1.16 16.49; O147 0.72 2.20 15.87"}, {"state": "CF₃COOH", "formula": "C₂HO₂F₃", "bonded_neighbours_Å": {"H1": "O2 0.97"}, "bader_charges_e": {"H1": 0.61, "O8": -1.18}}, {"state": "HF", "formula": "HF", "bonded_neighbours_Å": {"H1": "F2 0.92"}, "bader_charges_e": {"H1": 0.72, "F2": -0.72}}]}, "notes_on_the_results": {"doubts": ["The crystal's own narrow channels run straight through the slab, to its held back. Its lowest empty level lies at its back."]}, "run_times": ["r²SCAN+rVV10 relaxation in our DFT code, with the learned potential PET-MAD choosing the steps, 4 runs (141 to 147 atoms): 78 to 194 s each on 16 vCPUs (AMD EPYC, Intel Xeon).", "r²SCAN+rVV10 single point in our DFT code, with a search for lower electronic states, 4 runs (141 to 147 atoms): 74 to 117 s each on 16 vCPUs (AMD EPYC, AMD EPYC 9755, Intel Xeon).", "search for low forms with the learned potential PET-MAD and D3(BJ) (141 atoms): 2,377 s on 32 vCPUs (Intel Xeon).", "rev-vdW-DF2 single point in our DFT code, with a search for lower electronic states, 2 runs (141 to 147 atoms): 42 to 88 s each on 16 vCPUs (AMD EPYC, AMD EPYC 9755).", "RPBE single point in our DFT code, with a search for lower electronic states, 2 runs (141 to 147 atoms): 34 to 48 s each on 16 vCPUs (AMD EPYC, Intel Xeon 6975P-C).", "HSE06-D3(BJ) single point in our DFT code, with a search for lower electronic states (141 atoms): 18 s on one H200.", "ωB97M-V single point in our DFT code, with a search for lower electronic states (141 atoms): 32 s on one H200.", "search for low forms with the learned potential PET-MAD and D3(BJ) (147 atoms): 2,239 s on 16 vCPUs (AMD EPYC).", "HSE06-D3(BJ) single point in our DFT code, with a search for lower electronic states (147 atoms): 521 s on 16 vCPUs (Intel Xeon).", "ωB97M-V single point in our DFT code, with a search for lower electronic states (147 atoms): 963 s on 16 vCPUs (Intel Xeon).", "search for a molecule's low forms with the learned potential OrbMol-v2, 2 runs (2 to 8 atoms): 16 to 22 s each on 8 vCPUs (AMD EPYC).", "r²SCAN+rVV10 relaxation of a molecule in our DFT code, with the learned potential OrbMol-v2 choosing the steps, 2 runs (2 to 8 atoms): 12 to 20 s each on 16 vCPUs (AMD EPYC).", "r²SCAN+rVV10 single point of a molecule in our DFT code, with a search for lower electronic states, 2 runs (2 to 8 atoms): 32 to 38 s each on 8 vCPUs (AMD EPYC).", "rev-vdW-DF2 single point of a molecule in our DFT code, with a search for lower electronic states, 2 runs (2 to 8 atoms): 18 to 27 s each on 8 vCPUs (AMD EPYC).", "RPBE single point of a molecule in our DFT code, with a search for lower electronic states, 2 runs (2 to 8 atoms): 9 to 14 s each on 8 vCPUs (AMD EPYC).", "HSE06-D3(BJ) single point of a molecule in our DFT code, with a search for lower electronic states (8 atoms): 15 s on one H200.", "ωB97M-V single point of a molecule in our DFT code, with a search for lower electronic states (8 atoms): 19 s on one H200.", "HSE06-D3(BJ) single point of a molecule in our DFT code, with a search for lower electronic states (2 atoms): 19 s on 8 vCPUs (AMD EPYC).", "ωB97M-V single point of a molecule in our DFT code, with a search for lower electronic states (2 atoms): 66 s on 8 vCPUs (AMD EPYC)."]}